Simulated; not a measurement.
{"formula": "Sc4Zn", "space_group": "I4/mmm", "property": "plasma frequency and Fermi velocity", "method": {"name": "r²SCAN", "program": "The DFT code and BoltzTraP2 26.3.1", "known_error": "In our tests on 28 metals, its plasma frequencies missed the measured ones by 13% in the median and were mostly too high, most of all in the magnets Fe and FeSn, at 1.7 and 2.6 times the measured."}, "notes": ["BoltzTraP2 interpolated the bands from 456 irreducible k-points. The sums over the Fermi surface are at 300 K, without spin–orbit coupling. The plasma frequency is Drude's, unscreened. All electrons are taken to have one mean free path λ, which isn't calculated. Correlations that make electrons heavier are left out.", "These are the figures of the magnetic order that is given, and can change much with that order.", "The remaining notes are on the crystal's structure and ground state.", "r²SCAN can give a metal moments that are too large, or that the real one lacks, and can choose the wrong order."], "caution": "The crystal's structure or ground state is in some doubt; see the notes after the results.", "values": {"plasma_frequency_eV": 3.05, "rms_fermi_velocity_1e5_m_per_s": 3.17, "resistivity_times_mean_free_path_1e-16_ohm_m2": 17.4, "lowest_plasma_frequency_eV": 2.55, "highest_plasma_frequency_eV": 3.28, "resistivity_times_mean_free_path_along_best_axis_1e-16_ohm_m2": 15.5, "resistivity_times_mean_free_path_along_worst_axis_1e-16_ohm_m2": 23.0, "spin_polarisation_of_current_percent": 15}, "structure": {"cell": {"a": 3.308, "c": 20.713}, "sites": [["Sc", "4e", 0, 0, 0.193], ["Sc", "4e", 0, 0, 0.4177], ["Zn", "2a", 0, 0, 0]], "relaxed_in": "r²SCAN", "starting_structure": "a calculated one from the Alexandria database"}, "ground_state": {"method": "r²SCAN", "program": "dft", "energy_above_hull_meV_per_atom": 56, "magnetic_order": "ferromagnetic", "kind_of_order_is_decided_in_this_method": false}, "notes_on_the_results": {"notes": ["The plasma frequency is 3.28 eV in the ab plane and 2.55 along c, with a root mean square of 3.05.", "The resistivity times λ is 15.5 × 10⁻¹⁶ Ω m² in the ab plane and 23.0 along c, with a harmonic mean of 17.4.", "The mean plasma frequency is 2.32 eV for the majority spin and 1.99 eV for the minority spin, which add in squares. In these sums the two spins have 0.46 and 0.35 states per eV and atom, with root-mean-square velocities of 3.20 and 3.14 × 10⁵ m/s. With one relaxation time, the current's spin polarisation is 15%, in favour of the majority spin.", "The remaining notes are on the crystal's structure and ground state.", "The magnetic order is undecided, since the lowest states are too close to rank with confidence."]}, "run_times": {"this_property": ["r²SCAN single point with band energies, 5 runs (5 atoms, 1,600 k-points, spin-polarised): from 13 s (bands at 72 k-points) to 22 s (bands at 456 k-points) on 16 vCPUs (AMD EPYC), summing to 85 s.", "BoltzTraP2, band interpolation and Boltzmann transport, 3 runs (5 atoms): from 5 s (11 bands, 72 irreducible k-points) to 6 s (12 bands, 456 irreducible k-points) on 4 vCPUs (AMD EPYC), summing to 17 s.", "Together these used 24 vCPU-minutes."]}}